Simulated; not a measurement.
{"material": "amorphous Sc₀.₇Mg₀.₃O₁.₃₅ on GaN", "family": "amorphous insulators on GaN and silicon carbide", "design": {"channel": "GaN", "host": "Sc", "guest": "Mg", "share": 0.3, "nitrogen": 0}, "what": "one cell of amorphous Sc₀.₇Mg₀.₃O₁.₃₅", "formula": "Mg14Sc34O65", "method": "Quenched from the melt with the learned potential PET-MAD, which also gave the vibrations, and relaxed with its cell in r²SCAN (our DFT code). The gap with vibrations is from one snapshot, so its difference from the gap at rest is noisy. A gap is at Γ. It passes over one filled level for every 20 anions, and up to as many empty ones that are spread over fewer than ten atoms. Our DFT code is version 0.2.0, and VASP is version 6.6.1, in our patched build r10. PET-MAD gives forces in two ways, as the gradient of its energy and by a quicker direct prediction, which needn't agree with it. This cell was quenched with the gradient, and the glasses in the method's own check against measurements with the direct forces. The optical permittivity is from r²SCAN in VASP.", "check_against_measurements": {"summary": "Barriers for holes were compared with 18 photoemission values from three groups, mostly of simple oxides on GaN. A change of insulator within one group's values was 0.63 eV off, against 1.03 eV for predicting no change, but among the metal oxides alone it was hardly better than predicting no change. Barriers for electrons failed the same check (1.6 eV off, no better than no change), and oxynitrides, the interface's own dipole and the other properties are unchecked.", "properties": {"barrier for holes": {"bar": "missed, with an error in a change of 0.63 eV, where 0.5 was allowed and predicting no change gives 1.03", "least_change_taken_as_resolved": "0.65 eV"}}, "failed": {"barrier for electrons": "an error in a change of 1.63 eV, against a bar of 0.50 and 1.60 for predicting no change"}}, "known_limit": "Against 12 measured cases on GaN and SiC, ten of this method's conduction edges were within about 0.8 eV, as often high as low. MgO's was about 3 eV too low, and that of an oxide of Al and Ti 1.5 eV too high. So a change in the barrier for electrons between insulators was no better than predicting none.", "caveats": ["By our own rule, a cell is partly crystallised if its cations' strongest Bragg peak is over half a perfect crystal's. Glassy ones have 0.15 to 0.4 of it, and some lie between.", "The hybrid's gaps of these glasses can miss those of real films by about 2 eV either way. Silica's is 9.9 eV against a measured 8.9 (Afanas'ev and Stesmans, 2000), and MgO's barriers on GaN are 2.3 eV for holes and 0.1 for electrons, against a measured 1.2 and 2.8 (Supardan and colleagues, 2019)."], "quench_ps": 14.1, "partly_crystallised": false, "density_g_cm3": 3.481, "optical_permittivity_zz": 3.847, "gap_ev": {"r2scan": 4.319, "hse06": 5.386, "dielectric_dependent_pbe0": 6.224, "dielectric_dependent_pbe0_with_vibrations": 5.998}, "cations": {"Mg": {"anions_around": 4.786, "median_bond_angstrom": 2.035}, "Sc": {"anions_around": 5.853, "median_bond_angstrom": 2.103}}, "largest_force_left_ev_angstrom": 0.019, "structure_from_learned_potential": {"lattice_angstrom": [[11.191, 0.0, 0.0], [0.0, 11.191, 0.0], [0.0, 0.0, 11.191]], "sites_fractional": [["O", 0.7986, 0.1252, 0.7777], ["O", 0.9504, 0.897, 0.7281], ["O", 0.3419, 0.9176, 0.3124], ["O", 0.6196, 0.546, 0.9428], ["Sc", 0.1889, 0.0456, 0.0014], ["Sc", 0.7583, 0.9466, 0.4337], ["Mg", 0.5356, 0.0597, 0.6686], ["Sc", 0.6123, 0.5813, 0.7487], ["O", 0.4794, 0.2419, 0.2311], ["Sc", 0.9662, 0.0669, 0.8126], ["O", 0.949, 0.1439, 0.2236], ["Sc", 0.3813, 0.0749, 0.2189], ["Sc", 0.7907, 0.8154, 0.6919], ["O", 0.4739, 0.4836, 0.6745], ["O", 0.5487, 0.0161, 0.1831], ["Sc", 0.6948, 0.0656, 0.9023], ["Mg", 0.0044, 0.7797, 0.401], ["O", 0.2304, 0.3294, 0.6253], ["O", 0.0853, 0.2362, 0.4257], ["Mg", 0.3699, 0.7399, 0.3391], ["O", 0.7928, 0.5109, 0.4089], ["Mg", 0.0547, 0.0654, 0.4652], ["O", 0.5873, 0.2075, 0.9732], ["Sc", 0.5673, 0.3859, 0.004], ["O", 0.244, 0.3615, 0.3047], ["O", 0.1898, 0.0878, 0.2008], ["Sc", 0.0411, 0.3322, 0.5964], ["Sc", 0.418, 0.4082, 0.29], ["O", 0.1362, 0.3432, 0.0722], ["O", 0.0403, 0.2106, 0.7314], ["O", 0.6377, 0.7824, 0.0418], ["O", 0.8721, 0.2984, 0.5351], ["O", 0.19, 0.5875, 0.0764], ["Sc", 0.0321, 0.7352, 0.1479], ["O", 0.5193, 0.7445, 0.7493], ["O", 0.7851, 0.6548, 0.7979], ["O", 0.7677, 0.9217, 0.253], ["O", 0.4235, 0.9431, 0.6146], ["O", 0.9238, 0.382, 0.9381], ["Sc", 0.8954, 0.9854, 0.1487], ["Sc", 0.6375, 0.1739, 0.163], ["Sc", 0.5361, 0.8061, 0.5734], ["Sc", 0.1115, 0.5875, 0.719], ["Sc", 0.6043, 0.8561, 0.2152], ["O", 0.6781, 0.9323, 0.6054], ["O", 0.9625, 0.4798, 0.6685], ["O", 0.7284, 0.8811, 0.8565], ["O", 0.16, 0.5508, 0.506], ["Sc", 0.1076, 0.2517, 0.2286], ["O", 0.8487, 0.7956, 0.4808], ["Sc", 0.8492, 0.5211, 0.2378], ["Sc", 0.5696, 0.6222, 0.1084], ["Sc", 0.1687, 0.5559, 0.3314], ["O", 0.9284, 0.8488, 0.0142], ["O", 0.4536, 0.4776, 0.1246], ["O", 0.7188, 0.3466, 0.118], ["O", 0.6203, 0.1788, 0.5679], ["Sc", 0.2964, 0.7367, 0.0828], ["Mg", 0.8114, 0.4573, 0.5692], ["O", 0.1936, 0.0715, 0.5798], ["Sc", 0.7976, 0.7347, 0.9618], ["Sc", 0.4235, 0.1696, 0.9053], ["O", 0.7035, 0.1808, 0.3317], ["Mg", 0.2886, 0.4369, 0.0331], ["O", 0.3782, 0.123, 0.415], ["O", 0.9417, 0.3648, 0.2319], ["O", 0.3551, 0.5629, 0.356], ["Sc", 0.3457, 0.5547, 0.5454], ["O", 0.4519, 0.7376, 0.1806], ["O", 0.3604, 0.0585, 0.0368], ["O", 0.1613, 0.8547, 0.0489], ["Sc", 0.7234, 0.6744, 0.4184], ["Mg", 0.3368, 0.7384, 0.7554], ["O", 0.7038, 0.4224, 0.7062], ["O", 0.1639, 0.7685, 0.7277], ["Mg", 0.2367, 0.1667, 0.7135], ["O", 0.1345, 0.9841, 0.8317], ["O", 0.1579, 0.4468, 0.8554], ["O", 0.3731, 0.7696, 0.9284], ["O", 0.9931, 0.6273, 0.2993], ["Sc", 0.5358, 0.8446, 0.8958], ["Mg", 0.3226, 0.4152, 0.7709], ["Sc", 0.0694, 0.8201, 0.8776], ["Mg", 0.7892, 0.1603, 0.6077], ["Mg", 0.1723, 0.9124, 0.2674], ["Mg", 0.8481, 0.481, 0.8089], ["O", 0.0199, 0.6446, 0.8711], ["O", 0.6916, 0.6358, 0.2353], ["O", 0.1998, 0.73, 0.262], ["Sc", 0.8683, 0.2328, 0.3649], ["Mg", 0.1161, 0.9129, 0.6486], ["O", 0.8814, 0.07, 0.4787], ["O", 0.6014, 0.8211, 0.3968], ["Sc", 0.8768, 0.2669, 0.0777], ["O", 0.4056, 0.3633, 0.9213], ["O", 0.779, 0.1024, 0.0592], ["O", 0.1231, 0.8986, 0.4613], ["O", 0.3804, 0.7292, 0.5209], ["Mg", 0.5433, 0.2004, 0.408], ["Sc", 0.313, 0.9679, 0.485], ["O", 0.6657, 0.6641, 0.5861], ["O", 0.4506, 0.3504, 0.466], ["O", 0.0025, 0.8768, 0.2498], ["Sc", 0.544, 0.327, 0.638], ["O", 0.2856, 0.5781, 0.7155], ["O", 0.9053, 0.6108, 0.0792], ["Sc", 0.2722, 0.2588, 0.4655], ["Sc", 0.0902, 0.285, 0.9001], ["Sc", 0.0445, 0.5156, 0.9935], ["O", 0.5287, 0.0175, 0.8437], ["O", 0.0086, 0.1341, 0.9793], ["O", 0.429, 0.2093, 0.7198], ["O", 0.2394, 0.1876, 0.8852]]}, "structure_after_r2scan": {"lattice_angstrom": [[11.245, -0.334, -0.131], [-0.334, 11.115, 0.357], [-0.131, 0.357, 11.123]], "sites_fractional": [["O", 0.8045, 0.1282, 0.7763], ["O", 0.9521, 0.8986, 0.7245], ["O", 0.3423, 0.918, 0.3201], ["O", 0.6247, 0.5544, 0.9508], ["Sc", 0.1885, 0.0467, 0.001], ["Sc", 0.7539, 0.96, 0.4193], ["Mg", 0.5201, 0.0606, 0.6694], ["Sc", 0.6117, 0.5801, 0.7482], ["O", 0.4997, 0.2499, 0.2324], ["Sc", 0.9655, 0.0645, 0.8072], ["O", 0.9496, 0.1479, 0.2251], ["Sc", 0.3847, 0.0807, 0.2252], ["Sc", 0.7869, 0.8213, 0.6838], ["O", 0.4688, 0.4821, 0.6753], ["O", 0.5443, 0.0189, 0.1897], ["Sc", 0.6949, 0.0778, 0.9024], ["Mg", 0.9924, 0.7811, 0.3991], ["O", 0.2412, 0.3312, 0.6248], ["O", 0.0856, 0.236, 0.4245], ["Mg", 0.3693, 0.7396, 0.3363], ["O", 0.7799, 0.5135, 0.4139], ["Mg", 0.0562, 0.0626, 0.4634], ["O", 0.593, 0.2161, 0.9746], ["Sc", 0.5677, 0.3878, 0.0201], ["O", 0.2655, 0.3275, 0.2996], ["O", 0.1913, 0.0817, 0.2018], ["Sc", 0.0579, 0.3541, 0.578], ["Sc", 0.4223, 0.4103, 0.2931], ["O", 0.1219, 0.3327, 0.074], ["O", 0.0465, 0.2158, 0.7286], ["O", 0.6327, 0.7938, 0.036], ["O", 0.8814, 0.3026, 0.5319], ["O", 0.1906, 0.5687, 0.1044], ["Sc", 0.0206, 0.7436, 0.1433], ["O", 0.5219, 0.736, 0.7461], ["O", 0.7916, 0.6595, 0.7963], ["O", 0.7693, 0.9281, 0.241], ["O", 0.4145, 0.9222, 0.6315], ["O", 0.9249, 0.3813, 0.9371], ["Sc", 0.9029, 0.9941, 0.135], ["Sc", 0.6466, 0.1696, 0.1715], ["Sc", 0.5357, 0.8029, 0.5662], ["Sc", 0.1112, 0.5872, 0.7437], ["Sc", 0.6034, 0.8588, 0.2068], ["O", 0.6734, 0.9397, 0.5898], ["O", 0.9693, 0.4848, 0.6747], ["O", 0.7253, 0.8818, 0.8441], ["O", 0.1471, 0.5054, 0.4843], ["Sc", 0.1173, 0.2399, 0.2322], ["O", 0.843, 0.8028, 0.4764], ["Sc", 0.8357, 0.5186, 0.24], ["Sc", 0.5581, 0.6308, 0.1031], ["Sc", 0.1584, 0.5558, 0.3094], ["O", 0.925, 0.8511, 0.0064], ["O", 0.4478, 0.4795, 0.1218], ["O", 0.7301, 0.352, 0.1344], ["O", 0.6198, 0.1883, 0.5784], ["Sc", 0.291, 0.7323, 0.0789], ["Mg", 0.8176, 0.451, 0.5723], ["O", 0.2023, 0.0749, 0.5744], ["Sc", 0.7864, 0.7348, 0.9582], ["Sc", 0.4261, 0.1741, 0.9071], ["O", 0.7122, 0.1585, 0.3468], ["Mg", 0.2851, 0.4294, 0.0302], ["O", 0.3915, 0.1168, 0.4242], ["O", 0.9508, 0.3793, 0.2363], ["O", 0.3444, 0.557, 0.3504], ["Sc", 0.3313, 0.5383, 0.54], ["O", 0.4456, 0.7422, 0.177], ["O", 0.3593, 0.0616, 0.0424], ["O", 0.1597, 0.8491, 0.0379], ["Sc", 0.7177, 0.6775, 0.4166], ["Mg", 0.3388, 0.7432, 0.7354], ["O", 0.7038, 0.4277, 0.7077], ["O", 0.1631, 0.7702, 0.7295], ["Mg", 0.2228, 0.1601, 0.7233], ["O", 0.1419, 0.9937, 0.8218], ["O", 0.1703, 0.4526, 0.8741], ["O", 0.373, 0.7565, 0.9232], ["O", 0.9845, 0.6331, 0.3], ["Sc", 0.5356, 0.8432, 0.8829], ["Mg", 0.3234, 0.4169, 0.7748], ["Sc", 0.0685, 0.8217, 0.8739], ["Mg", 0.7868, 0.1557, 0.6034], ["Mg", 0.1735, 0.9097, 0.2735], ["Mg", 0.85, 0.4878, 0.8093], ["O", 0.031, 0.6417, 0.8902], ["O", 0.6816, 0.6369, 0.2316], ["O", 0.1971, 0.7338, 0.2568], ["Sc", 0.8833, 0.2333, 0.3705], ["Mg", 0.1157, 0.9162, 0.649], ["O", 0.8877, 0.0694, 0.485], ["O", 0.598, 0.8183, 0.3885], ["Sc", 0.8812, 0.2765, 0.0882], ["O", 0.4126, 0.3641, 0.9251], ["O", 0.7808, 0.1139, 0.0589], ["O", 0.1209, 0.8971, 0.4616], ["O", 0.3763, 0.7221, 0.5155], ["Mg", 0.554, 0.2049, 0.4128], ["Sc", 0.3124, 0.9583, 0.4899], ["O", 0.6615, 0.6718, 0.5864], ["O", 0.4573, 0.3498, 0.4688], ["O", 0.0031, 0.8817, 0.2425], ["Sc", 0.5417, 0.3299, 0.641], ["O", 0.2776, 0.5779, 0.702], ["O", 0.8981, 0.6078, 0.0797], ["Sc", 0.2817, 0.2439, 0.4759], ["Sc", 0.0839, 0.2866, 0.8962], ["Sc", 0.0398, 0.5074, 0.0172], ["O", 0.5299, 0.0222, 0.8481], ["O", 0.0104, 0.1167, 0.9781], ["O", 0.4232, 0.2021, 0.7199], ["O", 0.2384, 0.2014, 0.8921]]}, "run_times": ["r²SCAN and HSE06 on the channel's crystal in our DFT code (4 atoms): 11 s on 16 vCPUs (Intel Xeon).", "melt and quench of the insulator on the channel with PET-MAD, 10 runs (297 atoms): 873 to 1,787 s each on 16 vCPUs (AMD EPYC, Intel Xeon).", "r²SCAN relaxation of the stack in our DFT code, 10 runs (387 atoms): 473 to 707 s each on 16 vCPUs (Intel Xeon).", "melt, quench and vibrations of the glass with PET-MAD, on its energy's gradient, 6 runs (113 atoms): 3,272 to 5,153 s each on 4 vCPUs (AMD EPYC, Intel Xeon).", "r²SCAN relaxation of the glass in our DFT code, 6 runs (113 atoms): 91 to 219 s each on 16 vCPUs (AMD EPYC).", "levels of the glass in our DFT code, once with HSE06 and twice with dielectric-dependent PBE0, 6 runs (113 atoms): 243 to 772 s each on 16 vCPUs (AMD EPYC, Intel Xeon)."]}